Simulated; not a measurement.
{"reaction": "PI3 + H2O → PI2(OH) + HI", "what": "Exchange of I in phosphorus triiodide with H2O, in the gas", "ligands": {"OH": "hydroxo"}, "about": "Each species is calculated as one uncharged molecule in vacuum, in its lowest form found, whatever its form in a real solid, liquid or vapour. Molecules are chosen to fill series, and some have never been made.", "series": ["Exchange of I in MI3 with H2O, in the gas", "Exchange of X in PX3 with H2O, in the gas"], "method": {"program": "The DFT code, in Gaussian basis sets, with all electrons and scalar relativity (X2C).", "structures": "Shapes, conformers and spins were searched with the learned potential OrbMol-v2. The lowest few of each spin were then relaxed in PBE0-D3(BJ), which also gave the harmonic vibrations. That used x2c-TZVPPall on C and H, and the energies' basis on other atoms.", "energies": "Single points on those structures, each with a search for lower electronic states, in x2c-TZVPPall (quadruple zeta from K on) with added diffuse functions, and with no counterpoise correction. Open shells are unrestricted, and so is a singlet where that lowers it. Each species has the spin that is lowest in ωB97M-V, which is the main method. ωB97M(2) is a double hybrid.", "CCSD(T)": "On restricted Hartree–Fock orbitals, in x2c-TZVPPall, plus MP2's change on going to x2c-QZVPPall with added diffuse functions. Hf to Hg instead have cc-pwCVTZ-PP and cc-pwCVQZ-PP, with core potentials. The valence is correlated, with any shells just under it, and the rest is frozen. It isn't extrapolated to a complete basis.", "thermal_terms": "An ideal gas at 1 bar, of rigid rotors with PBE0-D3(BJ)'s unscaled harmonic vibrations. The entropy of modes under about 100 cm⁻¹ is damped by Grimme's formula. Only one conformer counts, so entropies and free energies of floppy molecules are rough. All the methods share these terms, and the spin–orbit shift.", "charges_and_bond_orders": "Intrinsic charges and spin populations come from the DFT code's own form of intrinsic atomic orbitals, and bond orders are Wiberg–Mayer indices in similar orbitals.", "spin_orbit_coupling": "Its shift is that of self-consistent two-component PBE0, in a triple-zeta basis with spin–orbit core potentials on heavy atoms. A light degenerate radical has its first-order lowering instead, and a free F, Cl or Br atom has its hydride's shift plus that lowering (an atom's from the DFT code's built-in PBE atom)."}, "check_against_measurements": "This reaction counts as unchecked, as the check had too few cases like it. On 30 measured exchange enthalpies (nearly all the mean, per ligand, of replacing all of a centre's halides, methyls or hydrides with HF or water), ωB97M-V is off by a mean of 5 kJ/mol (11%), and passes the marks that were set beforehand.", "check_of_the_search": "Of 139 random reactions that were searched again, with 2.5 times the effort and other random starts, 0 of 263 species and 2 of 32 saddles came out over 4 kJ/mol lower. The largest fall in a barrier was 41 kJ/mol (13%). The reaction enthalpies moved by a mean of 0.1 kJ/mol (0.04%). That leaves out 1 whose repeat hadn't ended.", "products_less_reactants": {"enthalpy_at_298_K_kJ_per_mol": {"ωB97M-V": -5.9, "PBE0-D3(BJ)": 8.5, "r²SCAN-D4": 0.4, "ωB97M(2)": 0.6, "CCSD(T)": 4.2}, "agreement": "The 5 values disagree on its sign. They span 14 kJ/mol, or 244% of ωB97M-V's.", "its_parts_kJ_per_mol": {"ωB97M-V electronic energy": 1.3, "spin–orbit shift": 2.1, "PBE0-D3(BJ) zero-point energy": -7.2, "heating to 298 K": -2.1}, "PBE0-D3(BJ)_entropy_at_298_K_J_per_mol_K": 5, "ωB97M-V_Gibbs_energy_at_1_bar_kJ_per_mol": {"298 K": -7, "500 K": -9, "700 K": -12}, "D3(BJ)_dispersion's_part_of_PBE0's_value_kJ_per_mol": 5.1}, "barrier": {"path": "One step, in the reactant's spin, in which one molecule of the co-reactant binds to the centre, and passes a hydrogen to the leaving ligand's donor atom. No other mechanism was searched, and one may be faster. Any complex of the two reactants isn't calculated here. Where a Lewis acid meets a base such as NH3 or H2O, the barrier from their complex can be higher by 100 kJ/mol or more.", "no_result": "The learned potential OrbMol-v2 found a saddle point, but neither PBE0-D3(BJ) nor ωB97M-V gave one from it that joins these reactants and products. That doesn't show that there is none."}, "species": [{"species": "PI3", "name": "phosphorus triiodide", "formula": "I3P", "spin": "singlet", "starts_relaxed": {"by the learned potential": 16, "by DFT, until clearly higher": 3}, "in_PBE0-D3(BJ)": {"bonds_to_the_centre": [{"ligand": "I", "count": 3, "distances_Å": {"P–I": 2.448}, "bond_order": 0.99, "relaxed_force_constant_N_per_m": 157, "ligand's_intrinsic_charge_e": -0.07}], "angles_degrees": {"I–P–I": [102]}, "centre's_charge_e": {"intrinsic": 0.19, "Bader": 0.4}, "dipole_moment_D": 0.01, "highest_filled_level_eV": -7.34, "orbital_gap_eV": 4.47, "zero_point_energy_kJ_per_mol": 7.6, "entropy_at_298_K_J_per_mol_K": 368, "strongest_harmonic_infrared_bands_[cm⁻¹,km/mol]": [[322, 2], [345, 135]], "atoms_Å": "P 0.000 0.000 0.000; I -1.444 1.452 1.343; I 0.149 1.217 -2.119; I 2.205 0.390 0.988"}}, {"species": "H2O", "name": "water", "formula": "H2O", "smiles": "O", "spin": "singlet"}, {"species": "PI2(OH)", "name": "hydroxydiiodophosphine", "formula": "HI2OP", "spin": "singlet", "starts_relaxed": {"by the learned potential": 24, "by DFT, until clearly higher": 3}, "in_PBE0-D3(BJ)": {"bonds_to_the_centre": [{"ligand": "I", "count": 2, "distances_Å": {"P–I": 2.471}, "bond_order": 0.95, "relaxed_force_constant_N_per_m": 150, "ligand's_intrinsic_charge_e": -0.14}, {"ligand": "OH", "count": 1, "distances_Å": {"P–O": 1.612}, "bond_order": 0.9, "relaxed_force_constant_N_per_m": 457, "ligand's_intrinsic_charge_e": -0.36}], "angles_degrees": {"I–P–I": [101], "I–P–O": [102]}, "centre's_charge_e": {"intrinsic": 0.64, "Bader": 1.17}, "dipole_moment_D": 1.1, "highest_filled_level_eV": -7.47, "orbital_gap_eV": 5.17, "zero_point_energy_kJ_per_mol": 43.2, "entropy_at_298_K_J_per_mol_K": 355, "strongest_harmonic_infrared_bands_[cm⁻¹,km/mol]": [[173, 24], [391, 252], [848, 241], [1000, 56], [3820, 73]], "atoms_Å": "P 0.000 0.000 0.000; I 0.509 0.086 -2.416; I 1.311 1.932 0.808; O 0.893 -1.248 0.494; H 1.825 -1.237 0.254"}}, {"species": "HI", "name": "hydrogen iodide", "formula": "HI", "smiles": "I", "spin": "singlet"}], "run_times": ["search over shapes, conformers and spins, with the learned potential OrbMol-v2, 4 runs (2 to 5 atoms): 10 to 21 s each on 4 vCPUs (AMD EPYC).", "PBE0-D3(BJ) relaxations and vibrations, in the DFT code, 4 runs (2 to 5 atoms): 7 to 735 s each on 4 vCPUs (AMD EPYC).", "single points in four functionals, with PBE0's charges and bond orders, in the DFT code, 4 runs (2 to 5 atoms): 8 to 128 s each on 4 vCPUs (AMD EPYC).", "PBE0 single points without and with spin–orbit coupling, in the DFT code, 4 runs (2 to 5 atoms): 3 to 13 s each on 4 vCPUs (AMD EPYC).", "CCSD(T) in a triple-zeta basis, and MP2 in a quadruple-zeta one, in the DFT code (4 atoms): 42 s on 16 vCPUs (AMD EPYC).", "CCSD(T) in a triple-zeta basis, and MP2 in a quadruple-zeta one, in the DFT code, 2 runs (2 to 3 atoms): 3 s each on 4 vCPUs (AMD EPYC).", "CCSD(T) in a triple-zeta basis, and MP2 in a quadruple-zeta one, in the DFT code (5 atoms): 41 s on 8 vCPUs (AMD EPYC).", "search for the saddle point, with the learned potential OrbMol-v2 (7 atoms): 81 s on 4 vCPUs (AMD EPYC).", "PBE0-D3(BJ) saddle search and vibrations, in the DFT code (7 atoms): 1,125 s on 8 vCPUs (AMD EPYC).", "ωB97M-V saddle search, relaxations and vibrations, in the DFT code (7 atoms): 644 s on 8 vCPUs (AMD EPYC)."]}